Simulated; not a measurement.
{"formula": "BaMnRuO6", "space_group": "P312", "property": "Bader charges", "method": {"name": "r²SCAN+U (U = 1.7 eV on Mn), with Bader's analysis of the density", "program": "our DFT code", "known_error": "In our tests on over 100 crystals, our DFT code's and VASP's mean charges of an element differed by 0.01 e in the median, and by about 0.3 e at most, in perchlorates, where our DFT code's match a calculation with all the electrons."}, "notes": ["A Bader charge is not an oxidation state: in a salt it's usually smaller, and in an alloy it also counts how the atoms share the space.", "Our own script averages the atoms' charges, and gives any maximum of the density on a bond between two like atoms of a non-metal or metalloid to those atoms.", "The remaining notes are on the crystal's structure and ground state.", "r²SCAN+U can choose the wrong magnetic order, or give one to a crystal that really has none."], "caution": "The crystal's structure or ground state is in some doubt; see the notes after the results.", "values": {"mean_charges_e": {"Ba": 1.71, "Mn": 2.01, "Ru": 2.24, "O": -0.99}, "mean_basin_volumes_Å3": {"Ba": 25.4, "Mn": 6.7, "Ru": 9.5, "O": 14.4}}, "structure": {"cell": {"a": 5.099, "c": 5.702}, "sites": [["Ba", "1a", 0, 0, 0], ["Mn", "1d", "1/3", "2/3", 0.5], ["Ru", "1f", "2/3", "1/3", 0.5], ["O", "6l", 0.0029, 0.3945, 0.6874]], "relaxed_in": "r²SCAN+U (U = 1.7 eV on Mn)", "starting_structure": "a calculated one from the Alexandria database"}, "ground_state": {"method": "r²SCAN+U", "program": "our DFT code", "energy_above_hull_meV_per_atom": 14, "magnetic_order": "ferrimagnetic", "kind_of_order_is_decided_in_this_method": false}, "notes_on_the_results": {"notes": ["The remaining notes are on the crystal's structure and ground state.", "The magnetic order is undecided, since the lowest states are too close to rank with confidence.", "A distortion to a lower symmetry strains the crystal by up to 1.8% and shifts atoms by up to 0.05 Å, which is averaged out in the structure that is given.", "The crystal has moments on Ru, which has no U, and in our tests on such compounds so narrow a gap in r²SCAN+U was typically a seventh of HSE06's.", "The ground state leaves out spin–orbit coupling, which is strong on Ru, and can change or remove the moments, and with them the order and any gap."]}, "run_times": {"this_property": ["Our DFT code, r²SCAN+U single point with Bader charges (9 atoms, 300 k-points, spin-polarised): 40 s on 16 vCPUs (AMD EPYC)."]}}